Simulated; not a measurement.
{"formula": "TiGaAl4", "space_group": "Cmc2_1", "property": "optical response and colour of a metal", "method": {"name": "r²SCAN", "program": "dft", "known_error": "In our tests on 21 metals, its reflectance near 633 nm missed the measured one by 4 percentage points in the median, but by 19 to 28 in copper, TiN and AuAl₂, and in an earlier test by 38 in VN."}, "notes": ["The spectrum is that of independent particles, without local fields or spin–orbit coupling. The free electrons' damping isn't calculated, but taken as 0.1 eV. The transitions between bands are smeared by 0.1 eV, and their lifetimes, which would smooth peaks and dips, are left out.", "A reflectance is a flat surface's at normal incidence, and the colour is that of its mirror reflection in daylight. They and ε are means over polarisations. The film is free-standing and has that mean ε, and the sunlight is AM1.5G. The sphere is far smaller than the wavelength, and a value for a range is a mean over photon energy. The dip is the lowest clear local minimum from 390 to 750 nm, and its place is only rough.", "The lowest plasmon is taken as the first energy at which ε₁ rises through zero with an ε₂ under 2, or under 5 if that zero is sharp. The strongest peak of energy loss can lie far higher. Over 8 eV ε₁ often grazes zero, so the plasmon can be many eV wide, and another zero could have counted. Its energy hasn't been tested against measurement."], "values": {"unscreened_plasma_energy_of_free_electrons_eV": 3.89, "least_unscreened_plasma_energy_over_polarisations_eV": 3.4, "polarisation_of_plasmon_and_onset": "along a", "lowest_plasmon_eV": 16.2, "interband_onset_eV": null, "reflectance_percent": {"450 nm": 64, "550 nm": 63, "633 nm": 63, "650 nm": 64}, "permittivity_at_633_nm": {"ε1": -2.0, "ε2": 34}, "dip_in_reflectance": {"wavelength_nm": 580, "reflectance_percent": 63}, "interband_ε2": {"0.5 eV": 103, "0.75 eV": 78, "1 eV": 76, "1.25 eV": 51, "1.5 eV": 40, "2 eV": 33, "3 eV": 26, "5 eV": 8.4}, "plasmonic_quality_−ε1/ε2_at_633_nm": 0.06, "colour_CIELAB": {"L*": 84, "a*": 0, "b*": -1, "C*": 1}, "sunlight_absorbed_by_an_opaque_piece_percent": 33, "daylight_through_a_10_nm_film_percent": 12, "width_of_hyperbolic_range_eV": 0.0, "absorption_of_a_small_sphere_in_water_um2_per_um3": {"400 to 700 nm": 8.5, "700 to 1350 nm": 3.0}, "mean_interband_ε2_from_800_to_2500_nm": 67}, "structure": {"cell": {"a": 3.857, "b": 11.985, "c": 8.222}, "sites": [["Ti", "4a", 0, 0.1621, 0], ["Ga", "4a", 0, 0.3295, 0.2491], ["Al", "4a", 0, 0.0004, 0.2508], ["Al", "4a", 0, 0.1732, 0.4994], ["Al", "4a", 0, 0.3308, 0.7513], ["Al", "4a", 0, 0.4981, 0.9998]], "relaxed_in": "r²SCAN", "starting_structure": "a calculated one from the Alexandria database"}, "ground_state": {"method": "r²SCAN", "program": "dft", "energy_above_hull_meV_per_atom": 112, "magnetic_order": "none"}, "notes_on_the_results": {"notes": ["The free electrons' plasma energy is 3.89 eV (4.3 along a, 3.9 along b and 3.4 along c). The plasmon is given for light polarised along a, where the crystal conducts best. That polarisation's ε₁ first rises through zero at 0.85 eV, but with an ε₂ of 49 that is too damped to count as a plasmon. The lowest zero that is sharp, or has little loss, is the plasmon at 16.20 eV.", "For light polarised along a, the ε₂ of the transitions between bands is already over 1 at 0.3 eV, the lowest energy that is looked at, so no onset is given. A clear window, in which it stays under 1 just above the plasmon, is looked for only where the plasmon lies under 5 eV.", "At 633 nm, by axis, ε is 10 + 35i along a, −6.6 + 29i along b and −9.8 + 37i along c. Depending on the polarisation, it reflects 59% along a, 64% along b and 68% along c, a contrast of 9 points.", "The absorption of a small sphere of it in water has no strong, clear peak between 0.5 and 5 eV, but rises to 34 μm² per μm³ by 5 eV. The sphere's plasmon needs ε₁ near −3.5 and a small ε₂.", "From 0.48 eV to 2.39 eV, ε₁ is negative for one polarisation and positive for another. But to count as hyperbolic it has to be larger in size than ε₂ in both, and no such range is 0.05 eV wide. Within that stretch it comes nearest at 1.84 eV, where ε is 10 + 32i along a, −7.3 + 31i along b and −14 + 42i along c."]}, "run_times": {"this_property": ["r²SCAN single point with independent-particle optics (12 atoms, 324 k-points, 107 bands, k·p interpolation between the k-points): 2.9 min on 4 vCPUs (Intel Xeon)."]}}